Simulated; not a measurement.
{"formula": "CuAl", "space_group": "I4_1/amd", "property": "optical response and colour of a metal", "method": {"name": "r²SCAN", "program": "dft", "known_error": "In our tests on 21 metals, its reflectance near 633 nm missed the measured one by 4 percentage points in the median, but by 19 to 28 in copper, TiN and AuAl₂, and in an earlier test by 38 in VN."}, "notes": ["The spectrum is that of independent particles, without local fields or spin–orbit coupling. The free electrons' damping isn't calculated, but taken as 0.1 eV. The transitions between bands are smeared by 0.1 eV, and their lifetimes, which would smooth peaks and dips, are left out.", "A reflectance is a flat surface's at normal incidence, and the colour is that of its mirror reflection in daylight. They and ε are means over polarisations. The film is free-standing and has that mean ε, and the sunlight is AM1.5G. The sphere is far smaller than the wavelength, and a value for a range is a mean over photon energy.", "r²SCAN puts the filled d bands of Cu too high, so any transitions from them begin too low, in a true metal by some tenths of an eV.", "The lowest plasmon is taken as the first energy at which ε₁ rises through zero with an ε₂ under 2, or under 5 if that zero is sharp. The strongest peak of energy loss can lie far higher. Over 8 eV ε₁ often grazes zero, so the plasmon can be many eV wide, and another zero could have counted. Its energy hasn't been tested against measurement."], "caution": "The crystal's structure or ground state is in some doubt; see the notes after the results.", "values": {"unscreened_plasma_energy_of_free_electrons_eV": 8.0, "least_unscreened_plasma_energy_over_polarisations_eV": 7.47, "polarisation_of_plasmon_and_onset": "none, as they are those of the mean ε", "lowest_plasmon_eV": 16.78, "interband_onset_eV": null, "reflectance_percent": {"450 nm": 64, "550 nm": 73, "633 nm": 79, "650 nm": 80}, "permittivity_at_633_nm": {"ε1": -22, "ε2": 16}, "interband_ε2": {"0.5 eV": 18, "0.75 eV": 36, "1 eV": 61, "1.25 eV": 51, "1.5 eV": 31, "2 eV": 14, "3 eV": 11, "5 eV": 7.2}, "plasmonic_quality_−ε1/ε2_at_633_nm": 1.4, "colour_CIELAB": {"L*": 89, "a*": 1, "b*": 7, "C*": 7}, "sunlight_absorbed_by_an_opaque_piece_percent": 23, "daylight_through_a_10_nm_film_percent": 24, "width_of_hyperbolic_range_eV": 0.0, "absorption_of_a_small_sphere_in_water_um2_per_um3": {"400 to 700 nm": 15, "700 to 1350 nm": 2.0}, "mean_interband_ε2_from_800_to_2500_nm": 42}, "structure": {"origin_choice": 2, "cell": {"a": 3.688, "c": 7.749}, "sites": [["Cu", "4a", 0, 0.75, 0.125], ["Al", "4b", 0, 0.25, 0.375]], "relaxed_in": "r²SCAN", "starting_structure": "a calculated one from the Alexandria database"}, "ground_state": {"method": "r²SCAN", "program": "dft", "energy_above_hull_meV_per_atom": 103, "magnetic_order": "none"}, "notes_on_the_results": {"notes": ["The free electrons' plasma energy is 8.00 eV (8.3 across c and 7.5 along c). With the transitions between bands, the lowest plasmon lies at 16.78 eV, where the mean ε₁ rises through zero and ε₂, with the free electrons' part, is 0.46.", "Up to 8 eV, the mean ε₂ of the transitions between bands has a local peak of 60 at 1.0 eV. It is already over 1 at 0.3 eV, the lowest energy that is looked at, so no onset is given. A clear window, in which it stays under 1 just above the plasmon, is looked for only where the plasmon lies under 5 eV.", "At 633 nm, depending on the polarisation, it reflects 82% across c and 73% along c, a contrast of 9 points.", "The absorption of a small sphere of it in water has no strong, clear peak between 0.5 and 5 eV, but rises to 73 μm² per μm³ by 5 eV. The sphere's plasmon needs ε₁ near −3.5 and a small ε₂.", "The remaining notes are on the crystal's structure and ground state.", "The crystal lies 103 meV per atom above another structure of this formula, a measured one (COD 9017528) in space group C2/m."]}, "run_times": {"this_property": ["r²SCAN single point with independent-particle optics (4 atoms, 1,152 k-points, 288-point k-mesh for the optics, 42 bands, k·p interpolation between the k-points): 26 s on 4 vCPUs (AMD EPYC)."]}}